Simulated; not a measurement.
{"fragment": "CH3C(CH)CH3", "formula": "C4H7", "face": "β-Mo₂N(001)", "about": "Part of a network of reactions for the thermal atomic layer deposition of Mo2N on itself. The slab was cut from the crystal at rev-vdW-DF2's lattice (a = 4.244, c = 7.987 Å), and is 10.3 Å thick, with its lowest 67% of atoms held and Mo and N outermost. In rev-vdW-DF2 it had the lowest surface energy of 12 endings with the film's own formula, of 8 low-index faces that aren't polar, each in its smallest cell. In rev-vdW-DF2's tests of this slab with Cl, CO and an adatom, a finer k-mesh than the energies' moved an energy of adsorption by up to 0.03 eV (1.3%), a wider cell (where the site was the same) by 0.01 eV (0.4%), and more held layers by 0.01 eV (0.6%), where the percentages are of those energies' mean size. In rev-vdW-DF2 3.5% of the bulk crystal's phonon modes are imaginary, down to 125i cm⁻¹, so it may distort, though this slab didn't. By that functional's static energies this ending would take up more N wherever the film is stable, so a lone fragment here binds to a face that would probably be partly covered. Vibrations are taken on a rigid slab, so by the reduced mass the stretch of a bond to one of its N, other than H's, can be a quarter or more too low. The film is taken to be this form of the crystal, though it may grow in another, or be amorphous.", "method": "Plane-wave PAW DFT. rev-vdW-DF2 made the structures and vibrations, from starts that learned potentials proposed, and r²SCAN+rVV10, optB88-vdW and RPBE are single points on those structures. optB88-vdW is close kin to rev-vdW-DF2, so their agreement shows little, and RPBE has no dispersion, so it binds large fragments too weakly. A star marks what is adsorbed. Each fragment is alone in its cell on a clean face, where a film that grows is crowded and rough. Energies are electronic, with no zero-point energy unless they say so. The slab is Mo72N36, with its lowest 72 atoms held, in a cell of 1.08 nm² by 27.5 Å, with a dipole correction. Its k-mesh is 2×2 shifted for structures and 3×3 shifted for energies, which are extrapolated from a Gaussian smearing of 0.2 eV. Each energy had a search for lower electronic states. rev-vdW-DF2's also tested for a magnet, and the other methods have spin only where it found one. Free molecules and solids were relaxed in rev-vdW-DF2 too, in cells and meshes of their own, and each method has one cutoff for them and the slab. Atoms count as bonded within 1.22 times the sum of their covalent radii plus 0.1 Å, and hollows of different stacking aren't told apart. Wavenumbers are with the slab held still, so by the reduced mass the stretch of a bond to one of its atoms is too low, by up to about half where that atom is much the lighter.", "search": "The learned potential PET-MAD relaxed 112 starts, which were made by docking it at random sites. It then tried 64 changes to the lowest. Another learned potential relaxed 144 more starts. DFT relaxed 5 of the proposed structures.", "known_errors": ["Against 9 binding energies of H, O and small molecules on Ru, Rh and Ir, derived from measurements, the mean absolute error was 0.33 eV (29% of the mean size) in rev-vdW-DF2, 0.49 (43%) in r²SCAN+rVV10, 0.33 (29%) in optB88-vdW and 0.29 (25%) in RPBE. In rev-vdW-DF2, all of them were too strong. RPBE's error is mostly that of NH₃ and two alkanes, which it binds too weakly or not at all. In rev-vdW-DF2, 7 differences between them of over 0.2 eV (0.61 on average) were 25% off, and 100% had the right sign. So rev-vdW-DF2 missed our pass mark (0.2 eV and 25%, with differences under 50% off and 85% right in sign). Trends between faces are barely tested. No measured case had a halogen, a precursor or a large ligand, or was on Mo or a compound.", "A random 75 early fragments were searched again, about three times as hard and from another seed. In rev-vdW-DF2 that found a state over 0.1 eV lower (3% of a mean formation energy) in 6 of them, by at most 0.8 eV. The larger ones among them had had about 50 to 65 starts on PET-MAD, where later ones have 112."], "formation_energy_eV": {"reaction": "4 CH4(g) → CH3C(CH)CH3* + 4.5 H2(g)", "rev-vdW-DF2": 2.29, "r²SCAN+rVV10": 2.55, "optB88-vdW": 2.32, "RPBE": 3.94, "range": "1.65 eV, 59% of their mean size (0.26 eV without RPBE)", "signs": "agree"}, "in_rev-vdW-DF2": {"bonded": "C to 3 Mo; H to 1 Mo (×2); C to 1 Mo", "bonds_to_the_slab_Å": {"C1–Mo(s)": [2.19, 2.23, 2.44], "H2–Mo(s)": [1.93], "C3–Mo(s)": [2.31], "H7–Mo(s)": [2.14]}, "own_bonds_Å": {"C1–H2": 1.2, "C1–C3": 1.46, "C3–C4": 1.52, "C3–C8": 1.52}, "bader_charge_e": -0.84, "bader_charges_e": {"C1": -0.6, "C3": -0.16, "C4": 0.03, "C8": 0.02}, "work_function_eV": {"clean": 4.15, "with_it": 3.92}, "d_band_centre_of_the_bonded_atoms_when_clean_eV": -0.3, "largest_move_of_a_slab_atom_Å": 0.24, "wavenumbers_cm-1": "105 139 173 222 225 237 288 304 432 460 536 779 838 923 958 989 1027 1119 1260 1332 1344 1350 1382 1426 1436 1457 2038 2713 2876 2896 2967 2998 3018", "poses_and_their_eV_above_it_on_the_structures_mesh": [["C to 3 Mo; H to 1 Mo (×2); C to 1 Mo", 0.0], ["C to 3 Mo; H to 1 Mo; C to 1 Mo", 0.15], ["C to 2 Mo (×2); C to 1 Mo (×2); H to 1 Mo (×2)", 0.17], ["C to 2 Mo; C to 1 Mo", 0.19]], "structure_Å": "C1 0.00 0.00 1.10; H2 -0.84 -0.75 1.50; C3 1.17 -0.29 1.91; C4 1.96 0.90 2.43; H5 3.01 0.66 2.64; H6 1.49 1.29 3.36; H7 1.96 1.81 1.78; C8 1.07 -1.38 2.97; H9 2.07 -1.73 3.28; H10 0.50 -2.25 2.62; H11 0.56 -0.99 3.88; Mo(s) -1.08 -1.24 -0.35; Mo(s) 1.77 -1.10 -0.16; Mo(s) -0.92 1.57 -0.19; Mo(s) 1.95 1.75 -0.36"}, "doubts": ["Some of these results are doubtful; see the notes after them."], "notes_on_the_results": {"doubts": ["In DFT 1 of its 5 starts didn't stay whole, and the lowest of those became CH3C(C)CH3* + H*, so this minimum may be a high and short-lived one, whose energy is no guide to how strongly the face binds it."]}, "run_times": ["a search for a fragment's poses with the learned potential PET-MAD (119 atoms): 650 s on 16 vCPUs (AMD EPYC).", "relaxations with a learned potential, and not DFT (119 atoms): 18 s on one shared H100.", "rev-vdW-DF2 relaxation of a slab, 6 runs (108 to 119 atoms): 56 to 478 s each on 16 vCPUs (AMD EPYC, Intel Xeon).", "rev-vdW-DF2 single point on a slab, with a search for lower electronic states, 3 runs (108 to 119 atoms): 31 to 3,080 s each on 16 vCPUs (AMD EPYC, Intel Xeon).", "r²SCAN+rVV10 single point on a slab, with a search for lower electronic states, 2 runs (108 to 119 atoms): 227 to 744 s each on 16 vCPUs (AMD EPYC, Intel Xeon).", "optB88-vdW single point on a slab, with a search for lower electronic states, 2 runs (108 to 119 atoms): 83 to 95 s each on 16 vCPUs (AMD EPYC, Intel Xeon).", "RPBE single point on a slab, with a search for lower electronic states, 2 runs (108 to 119 atoms): 122 to 214 s each on 16 vCPUs (Intel Xeon).", "rev-vdW-DF2 force constants of an adsorbate by finite differences in the DFT code, 2 runs (119 atoms): 936 to 1,638 s each on 16 vCPUs (AMD EPYC, Intel Xeon)."]}